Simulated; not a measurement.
{"formula": "La2BiRhO6", "space_group": "P2_1/c", "property": "band gap", "method": {"name": "HSE06, without phonons or spin–orbit coupling, but for the values that name the coupling", "program": "dft", "known_error": "In our tests on 13 compounds of Ru, Rh or Os without moments, to which it gave under 2.3 eV, HSE06's gap was always wider than the measured one, by 0.35 eV on average."}, "notes": ["If this gap lies between the filled and the empty d levels of Rh, excitations within that shell can absorb light far below it.", "HSE06's band edges were sought on its k-mesh, at points where the ground state's bands lie at or near their edges, and where its own levels pointed to a narrower gap. So a place that symmetry doesn't fix is usually taken from those bands, and is only rough.", "The change that spin–orbit coupling makes to the gap is from HSE06 made self-consistent with it.", "Coordinates of k are in the reciprocal axes of the conventional cell."], "values": {"band_gap_eV": 2.62, "gap_type": "indirect", "valence_top_at": "zone-boundary point k = (0.5, 0.5, −0.5)", "conduction_bottom_at": "zone-boundary point k = (0, 0.5, 0.5)", "least_direct_gap_eV": 2.74, "least_direct_gap_at": "near k = (0, 0.48, 0)", "band_gap_with_spin_orbit_eV": 2.31, "least_direct_gap_with_spin_orbit_eV": 2.57}, "structure": {"cell": {"a": 5.723, "b": 6.073, "c": 9.925, "beta": 123.61}, "sites": [["La", "4e", 0.272, 0.0628, 0.75], ["Bi", "2a", 0, 0, 0], ["Rh", "2d", 0.5, 0, 0.5], ["O", "4e", 0.1454, 0.0531, 0.2694], ["O", "4e", 0.2642, 0.6845, 0.0589], ["O", "4e", 0.3936, 0.2111, 0.067]], "relaxed_in": "r²SCAN", "starting_structure": "a calculated one from the Alexandria database"}, "ground_state": {"method": "r²SCAN", "program": "dft", "energy_above_hull_meV_per_atom": 105, "band_gap_eV": 1.46, "band_gap_with_spin_orbit_eV": 1.23, "magnetic_order": "none"}, "run_times": {"this_property": ["HSE06 single point with band energies, 2 runs (20 atoms): 19 s (18 k-points, bands at 3 k-points) and 49 s (60 k-points, bands at 9 k-points) on 16 vCPUs (AMD EPYC).", "HSE06+SOC single point with band energies (20 atoms, 18 k-points, bands at 3 k-points): 94 s on 32 vCPUs (AMD EPYC).", "Together these used 68 vCPU-minutes."]}}